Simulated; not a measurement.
{"formula": "La3Ga2Sn3", "space_group": "Cmcm", "property": "surface energy and work function", "of": {"face": "(1 1 1)", "termination": "GaSn, with LaSn at 0.33 Å beneath it as cut"}, "method": {"name": "r²SCAN on a slab", "program": "dft", "known_error": "In our r²SCAN tests, work functions were 0.2 eV too low on average and up to 0.7 (37 faces of 16 crystals), and five elements' mean surface energies within 21% of measurement; compounds' are untested."}, "notes": ["The surface stress is rough: in our test on one face of a metal, it went from 0.8 to 1.9 N/m with the mesh and the thickness.", "The cut breaks 10.0 La–Sn (3.27 to 3.55 Å), 7.5 Ga–Sn (2.89 to 3.08 Å), 7.5 La–Ga (3.35 to 3.48 Å) and 2.5 Sn–Sn (2.94 Å) bonds per nm², for the two new faces together.", "The slab is bare and stoichiometric. A learned potential (PET-OMat) chose its cut and starting positions, from which r²SCAN relaxed it. A reconstruction may have been missed, and no other thickness was tried.", "The values leave out spin–orbit coupling."], "values": {"surface_energy_J_per_m2": 0.89, "work_function_eV": 3.92, "tensile_surface_stress_averaged_over_directions_N_per_m": 0.8, "outer_atoms_move_out_from_slab_middle_A": {"Sn": -0.16, "Ga": -0.11}}, "structure": {"cell": {"a": 10.301, "b": 8.311, "c": 10.269}, "sites": [["La", "4c", 0, 0.1409, 0.25], ["La", "8e", 0.2964, 0, 0], ["Ga", "8f", 0, 0.192, 0.5492], ["Sn", "4c", 0, 0.5332, 0.25], ["Sn", "8g", 0.1966, 0.79, 0.25]], "relaxed_in": "r²SCAN", "starting_structure": "a guess, made by putting other elements into another crystal's structure, and relaxing or resizing it with learned potentials", "slab": {"atoms": 32, "thickness_A": 10.9, "surface_cell": {"a": 6.62, "b": 12.22, "gamma": 83.4}}}, "ground_state": {"method": "r²SCAN", "program": "dft", "energy_above_hull_meV_per_atom": 14, "magnetic_order": "none"}, "notes_on_the_results": {"notes": ["Another cut of this face gives 0.89 J/m²."]}, "run_times": {"this_property": ["The learned potential PET-OMat, first guess at the structure, which DFT may not use (16 atoms): 11 s on 4 vCPUs (AMD EPYC).", "The learned potential PET-OMat, screening and relaxations of candidate slabs, 3 runs (at most 112 atoms): from 28 s (1 face) to 4.1 min (14 faces) on 16 vCPUs, summing to 5.7 min.", "r²SCAN relaxation in a fixed cell, 6 runs (cell with vacuum): from 21 s (16 atoms, 36 k-points, 6 steps) to 2.4 min (32 atoms, 18 k-points, 6 steps) on 16 vCPUs, summing to 8.2 min.", "r²SCAN single point, 10 runs: from 18 s (16 atoms, 81 k-points, cell with vacuum) to 2.4 min (32 atoms, 42 k-points, cell with vacuum) on 16 vCPUs, summing to 12 min.", "Together these used 6.8 vCPU-hours.", "These runs were for 6 cuts of its faces together."]}}